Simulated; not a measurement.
{"formula": "C22H18N4O4", "space_group": "P-1", "property": "orbital make-up of the electronic states", "method": {"name": "r²SCAN+rVV10, with Löwdin's projections of the states", "program": "our DFT code", "known_error": "In our tests on 61 crystals, our DFT code and VASP agreed within 0.05 eV on a centre and 1 point on a share nine times in ten, but another choice of orbitals often changes a share by 10 to 60% of itself, and typically moves a centre by 0.1 eV, or by 0.3 for an early metal's d and 0.7 for a metal's p."}, "notes": ["Our DFT code projects the states on free atoms' orbitals, made orthogonal by Löwdin's method, and our own script averages over energy, so counts and shares are approximate.", "A shell's centre is the mean energy of the middle 80% of its filled states, over all its element's atoms, and its marks are the means around their 10% and 90% points. Its count includes its share of the bonds, so a formally empty shell has one too.", "Energies are from the valence-band top, and states are counted down to −12 eV. A shell may have gaps between its marks, so its centre is a mean and needn't be a level. Weight in a distant band can pull a mark far out, and the centre too.", "The shares of the highest filled and the lowest empty state are means over any states that are degenerate with them. Those within 0.3 eV can differ, since a flatter band nearby can outweigh that state.", "The rest of the states lies in shells that aren't named, such as most elements' outer s, or in no orbital, as between the atoms."], "caution": "Some of these results are doubtful; see the notes after them.", "structure": {"cell": {"a": 6.863, "b": 7.691, "c": 8.407, "alpha": 74.02, "beta": 86.19, "gamma": 88.19}, "sites": [["C", "2i", 0.0373, 0.0617, 0.3762], ["C", "2i", 0.0733, 0.1003, 0.5338], ["C", "2i", 0.2024, 0.549, 0.2561], ["C", "2i", 0.2526, 0.7298, 0.2248], ["C", "2i", 0.2706, 0.555, 0.9749], ["C", "2i", 0.2739, 0.4625, 0.8489], ["C", "2i", 0.3136, 0.8236, 0.0666], ["C", "2i", 0.3282, 0.7389, 0.9371], ["C", "2i", 0.3422, 0.5596, 0.6898], ["C", "2i", 0.3973, 0.8291, 0.775], ["C", "2i", 0.404, 0.7385, 0.6547], ["H", "2i", 0.1563, 0.4632, 0.3778], ["H", "2i", 0.145, 0.2256, 0.9887], ["H", "2i", 0.168, 0.3309, 0.1705], ["H", "2i", 0.1934, 0.2426, 0.7806], ["H", "2i", 0.2402, 0.7932, 0.3248], ["H", "2i", 0.3483, 0.9657, 0.0384], ["H", "2i", 0.3474, 0.4906, 0.5931], ["H", "2i", 0.44, 0.9692, 0.7475], ["H", "2i", 0.4616, 0.805, 0.5302], ["O", "2i", 0.0836, 0.134, 0.2262], ["O", "2i", 0.1604, 0.2206, 0.5732], ["N", "2i", 0.2104, 0.4692, 0.1346], ["N", "2i", 0.2201, 0.2871, 0.8813]], "relaxed_in": "r²SCAN+rVV10", "starting_structure": "a measured one from the Crystallography Open Database"}, "values": {"filled_shells": {"C 2p": {"electrons_per_atom": 2.5, "centre_eV": -5.84, "lower_mark_eV": -9.6, "upper_mark_eV": -2.0}, "H 1s": {"electrons_per_atom": 0.6, "centre_eV": -7.16, "lower_mark_eV": -10.4, "upper_mark_eV": -4.4}, "O 2p": {"electrons_per_atom": 4.7, "centre_eV": -4.15, "lower_mark_eV": -8.0, "upper_mark_eV": -0.7}, "N 2p": {"electrons_per_atom": 3.6, "centre_eV": -6.53, "lower_mark_eV": -10.5, "upper_mark_eV": -1.7}}, "shares_within_0.3_eV_of_the_valence_band_top_percent": {"O 2p": 65, "C 2p": 26, "N 2p": 3, "H 1s": 2, "the rest": 4}, "shares_within_0.3_eV_of_the_conduction_band_bottom_percent": {"C 2p": 73, "N 2p": 22, "O 2p": 1, "the rest": 4}, "shares_of_the_highest_filled_state_percent": {"O 2p": 63, "C 2p": 27, "N 2p": 4, "H 1s": 2, "the rest": 4}, "shares_of_the_lowest_empty_state_percent": {"C 2p": 74, "N 2p": 21, "the rest": 4}}, "ground_state": {"method": "r²SCAN+rVV10", "program": "our DFT code", "energy_above_hull_meV_per_atom": 213, "magnetic_order": "none"}, "notes_on_the_results": {"notes": ["What a shell has below the lowest energy that is counted, as in the 2s bands of N, O and F, is left out, so its count can be short. That limit may run through a band here, so the marks and centres of H 1s and N 2p may depend on it.", "The remaining notes are on the crystal's structure and ground state.", "Its volume ends 6% smaller than in the measured structure from which it began. The calculation leaves out thermal and zero-point expansion.", "In our tests on crystals of molecules, so narrow a gap in r²SCAN+rVV10 was typically 25 to 40% narrower than HSE06's, which may itself be too narrow."]}, "run_times": {"this_property": ["Our DFT code, r²SCAN+rVV10 single point with density of states (48 atoms, 48 k-points, 448-point k-mesh for the density of states): 95 s on 16 vCPUs (AMD EPYC)."]}}